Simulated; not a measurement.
{"subject": "A substitution in water: the Si–O bond of CCCC(=O)OC[Si:1](OC)(OC)[O:2]C, attacked in water by OH⁻, with 3 further water molecules", "context": "The etchant is met in TMAH, KOH and ammonia baths. Clusters and etchants are crossed systematically, so this needn't be a workable etch, and one step's rate isn't a film's etch rate.", "cluster_smiles": "CCCC(=O)OC[Si:1](OC)(OC)[O:2]C", "etchant_smiles": "[OH-:3]", "numbered_atoms": "1 is the centre, 2 leaves it, and 3 or an atom like it attacks. Protons on N, O, S and halogens are free to move, so the names are of the starting forms.", "total_charge": -1, "method": {"search": "A learned potential (OrbMol-v2), with a correction for the solvent that we fitted to DFT, searched at random for the complexes, intermediates and saddles, with protons passing directly or by way of the other molecules. It kept only paths on which the named etchant breaks the named bond, though a water may bind the centre too, and which leave the cluster's other bonds whole. So an attack by another of the molecules, on another bond or on a capping group may be faster. Most of that search ran on a quicker network that we taught to copy the potential, which then refined the lowest. All structures are closed shells, so no path by way of radicals, or of the solid's own electrons and holes, was searched.", "structures_and_vibrations": "B3LYP-D4 in PySCF, in a C-PCM continuum of water with SMD's radii (but at least 2 Å for metals), then converged the lowest candidates, followed each saddle downhill to both its ends by relaxations in short steps, and gave the vibrations, by differences of its forces. Its basis is def2-SVP on H to F, and def2-TZVP on heavier atoms without the main groups' f functions, with diffuse functions on N, chalcogens and halogens. Every structure, vibration and energy here is from DFT or beyond. ", "energies": "Final energies are single points by PySCF, in the def2-TZVPD basis with density fitting, in SMD's continuum of water at 25 °C, with SMD18's radii for Br and I and at least 2 Å for each metal. Elements past Kr have def2's scalar-relativistic core potentials, and there is no other relativity, no spin–orbit coupling and no counterpoise correction. The second continuum is C-PCM, with 1.2 times the van der Waals radii (1.32 Å for H, and at least 2.4 Å for metals) and no surface tensions. The values in a vacuum are on the same structures. There most ions with two or more negative charges don't bind their last electrons, which only the basis holds in. CCSD(T) is a composite estimate of its basis limit in a vacuum, with ωB97M-V's solvation energy added: Hartree–Fock in quadruple zeta, MP2's correlation extrapolated from triple and quadruple zeta (both by PySCF), and Psi4's DLPNO-CCSD(T) less its local MP2 in triple zeta, with its normal cut-offs, but for a tight one on pairs and looser ones on triples. The bases are jun-cc-pV(n+d)Z for H, B to F and Al to Cl, cc-pwCVnZ for the d block, and aug-cc-pwCVnZ less its highest diffuse shell for the heavier p block, with core potentials from Cu on. The d block's outer cores and the heavier p block's d shells are correlated, and other cores are frozen. On 14 small reactions of ours, the local approximation was 0.014 eV (0.6% of their mean size) from canonical CCSD(T) on average, and at most 0.04 eV (3%), and bound every complex a little too weakly.", "charges_and_bond_orders": "Charges, Wiberg's bond orders (both in intrinsic atomic orbitals) and frontier levels are ωB97M-V's in SMD. Atoms are numbered by their lines in that point's own structure, and angles are in degrees.", "free_energies": "A free energy adds to each method's energy the zero-point and thermal terms of a rigid rotor and harmonic oscillator, with Grimme's free-rotor entropy for soft modes, at 1 mol/L. Each state is the lowest arrangement that was found for it, with no symmetry number or entropy of conformers, so values are for one bond. Changes of conformer and of hydrogen bonds, the moves of protons away from an intermediate's centre or within the reactants' and products' complexes, and a metal's uptake of water are all taken to be fast.", "barriers_and_rates": "The barrier is the largest rise in free energy along the path, from the separate reactants, their complex, or any intermediate that is reached before that rise's top. B3LYP-D4, with estimated thermal terms, judges which minima off the path are so reached. But where such a minimum seemed deep enough to raise the barrier, and its way in lay within about 30 kJ/mol of that top, ωB97M-V at 25 °C settles it for all methods. Every method's barrier is along the path that is lowest by ωB97M-V, which needn't be its own lowest. Rates are Eyring's, with no tunnelling or recrossing. The continuum is that of pure water at 25 °C at every temperature, which is a rough stand-in for a hot or concentrated bath, and its own entropy is counted in the energy. Bringing molecules together costs a gas's entropy here, so a barrier from the separate reactants probably grows too fast with temperature, by roughly 15 kJ/mol in 100 K, and these rates give no reliable activation energy."}, "known_errors": "These calculations missed their check against measurements, in every method. On 31 measured rates of molecules in water, ωB97M-V's barriers are 13 kJ/mol (17%) off on average, which is over a hundredfold in rate. It orders 49 of 53 clearly different pairs of molecules' rates rightly, but its differences are about as far off as the measured ones are large. Against 19 etch rates of Si, Ge and their compounds, each taken as one site's barrier, it's 27 kJ/mol (30%) off, and orders only 16 of 21 clear pairs rightly, so it doesn't predict selectivities. Its 22 activation energies are 30 kJ/mol (51%) too low on average. No molecule tested an oxidation, fluoride's attack on Si, or any bond of Si or Ge but Si–O, and nothing tested HfO₂, ZrO₂, a low-k film or any III–V compound but AlN. For Si–O bonds, ωB97M-V's barriers are 13 kJ/mol (19%) too high on average for four methylsiloxanes with H₃O⁺ and OH⁻, but 30 (30%) too low against six etch rates of silica. Water's own path also runs in such a bath, so a barrier above water's doesn't mean that this etchant slows the step. In our own tests, three new searches in place of the one, with an earlier and less thorough way of following them up, moved 102 barriers by 4 kJ/mol (6%) on average, 13 of them by over 10, and by at most 26. Converging and vibrating the structures again in a triple-zeta basis on every atom moved 21 smaller cases' barriers by 1.2 kJ/mol (1.4%) on average, and by at most 4. The forces leave out the grid's response. Adding it, on a finer grid, moved 34 structures' free energies by 0.3 kJ/mol on average (0.4% of a typical barrier), and by at most 3.", "separate_reactants": {"about": "The zero of every level is the cluster alone at 1 mol/L, and the etchant together with its waters at 1 mol/L, each in the continuum.", "cluster": {"centre": "Si8", "centre's_charge": 1.82, "centre's_neighbours": [{"atoms": "Si8–O13", "group": "O(C), which leaves", "length_ang": 1.632, "bond_order": 0.76, "charge": -0.76, "hydrogen_bonds_accepted": 0}, {"atoms": "Si8–C7", "group": "CH₂(O)", "length_ang": 1.876, "bond_order": 0.75, "charge": -0.5, "angle_from_the_leaving_atom": 104}, {"atoms": "Si8–O9", "group": "O(C)", "length_ang": 1.632, "bond_order": 0.75, "charge": -0.76, "hydrogen_bonds_accepted": 0, "angle_from_the_leaving_atom": 109}, {"atoms": "Si8–O11", "group": "O(C)", "length_ang": 1.636, "bond_order": 0.74, "charge": -0.76, "hydrogen_bonds_accepted": 0, "angle_from_the_leaving_atom": 113}], "highest_filled_eV": -10.258, "lowest_empty_eV": 0.985}, "etchant_with_its_waters": {"molecules": "OH⁻ + 3 H₂O", "highest_filled_eV": -9.85}}, "mechanism": "associative: the centre takes a new group, and the bond breaks afterwards", "lowest_path_found": [{"point": "the reactants' complex", "molecules": "SiC₈H₁₈O₅ + OH⁻ + 3 H₂O", "free_energy_at_25_C_kJ_per_mol": {"ωB97M-V": 31.5, "PBE0-D3(BJ)": 34.4, "r²SCAN-D4": 30.2, "LC-ωPBE-D3(BJ)": 38.2, "ωB97M-V in C-PCM": 37.7}, "energy_without_thermal_terms_by_ωB97M-V_kJ_per_mol": -39.1, "centre": "Si8", "centre's_charge": 1.79, "centre's_neighbours": [{"atoms": "Si8–O13", "group": "O(C), which leaves", "length_ang": 1.633, "bond_order": 0.74, "charge": -0.73, "hydrogen_bonds_accepted": 1}, {"atoms": "Si8–C7", "group": "CH₂(O)", "length_ang": 1.878, "bond_order": 0.77, "charge": -0.48, "angle_from_the_leaving_atom": 110}, {"atoms": "Si8–O9", "group": "O(C)", "length_ang": 1.645, "bond_order": 0.73, "charge": -0.73, "hydrogen_bonds_accepted": 1, "angle_from_the_leaving_atom": 112}, {"atoms": "Si8–O11", "group": "O(C)", "length_ang": 1.634, "bond_order": 0.75, "charge": -0.75, "hydrogen_bonds_accepted": 0, "angle_from_the_leaving_atom": 106}]}, {"point": "saddle 1", "what": "Between the two ends of its descents, Si8–O15 forms and H38 moves from O15 to O16.", "unstable_mode_per_cm": "116i", "that_mode_mostly_changes": ["Si8–O15"], "free_energy_at_25_C_kJ_per_mol": {"ωB97M-V": 58.7, "PBE0-D3(BJ)": 69.9, "r²SCAN-D4": 56.4, "LC-ωPBE-D3(BJ)": 70.5, "ωB97M-V in C-PCM": 60.8}, "energy_without_thermal_terms_by_ωB97M-V_kJ_per_mol": -23.2, "centre": "Si8", "centre's_charge": 1.75, "centre's_neighbours": [{"atoms": "Si8–O13", "group": "O(C), which leaves", "length_ang": 1.686, "bond_order": 0.64, "charge": -0.77, "hydrogen_bonds_accepted": 0}, {"atoms": "Si8–C7", "group": "CH₂(O)", "length_ang": 1.898, "bond_order": 0.73, "charge": -0.48, "angle_from_the_leaving_atom": 102}, {"atoms": "Si8–O9", "group": "O(C)", "length_ang": 1.651, "bond_order": 0.73, "charge": -0.75, "hydrogen_bonds_accepted": 0, "angle_from_the_leaving_atom": 98}, {"atoms": "Si8–O11", "group": "O(C)", "length_ang": 1.661, "bond_order": 0.71, "charge": -0.73, "hydrogen_bonds_accepted": 1, "angle_from_the_leaving_atom": 98}, {"atoms": "Si8–O15", "group": "OH₂", "length_ang": 2.272, "bond_order": 0.22, "charge": -0.77, "hydrogen_bonds_accepted": 0, "angle_from_the_leaving_atom": 178}], "other_changing_bonds": [{"atoms": "O15–H38", "length_ang": 1.051, "bond_order": 0.61}, {"atoms": "O16–H38", "length_ang": 1.471, "bond_order": 0.24}]}, {"point": "intermediate 1", "what": "an adduct", "molecules": "SiC₈H₁₉O₆⁻ + 3 H₂O", "free_energy_at_25_C_kJ_per_mol": {"ωB97M-V": 7.6, "PBE0-D3(BJ)": 20.0, "r²SCAN-D4": 7.8, "LC-ωPBE-D3(BJ)": 17.9, "ωB97M-V in C-PCM": 12.8}, "energy_without_thermal_terms_by_ωB97M-V_kJ_per_mol": -78.2, "centre": "Si8", "centre's_charge": 1.73, "centre's_neighbours": [{"atoms": "Si8–O13", "group": "O(C), which leaves", "length_ang": 1.769, "bond_order": 0.54, "charge": -0.74, "hydrogen_bonds_accepted": 1}, {"atoms": "Si8–C7", "group": "CH₂(O)", "length_ang": 1.916, "bond_order": 0.7, "charge": -0.48, "angle_from_the_leaving_atom": 92}, {"atoms": "Si8–O9", "group": "O(C)", "length_ang": 1.681, "bond_order": 0.69, "charge": -0.75, "hydrogen_bonds_accepted": 0, "angle_from_the_leaving_atom": 96}, {"atoms": "Si8–O11", "group": "O(C)", "length_ang": 1.81, "bond_order": 0.49, "charge": -0.74, "hydrogen_bonds_accepted": 1, "angle_from_the_leaving_atom": 174}, {"atoms": "Si8–O15", "group": "OH", "length_ang": 1.709, "bond_order": 0.66, "charge": -0.88, "hydrogen_bonds_accepted": 1, "angle_from_the_leaving_atom": 89}]}, {"point": "saddle 2", "what": "Between the two ends of its descents, Si8–O13 breaks and H37 moves from O15 to O13.", "unstable_mode_per_cm": "110i", "that_mode_mostly_changes": ["Si8–O13"], "free_energy_at_25_C_kJ_per_mol": {"ωB97M-V": 31.0, "PBE0-D3(BJ)": 39.4, "r²SCAN-D4": 26.6, "LC-ωPBE-D3(BJ)": 40.9, "ωB97M-V in C-PCM": 36.2}, "energy_without_thermal_terms_by_ωB97M-V_kJ_per_mol": -42.5, "centre": "Si8", "centre's_charge": 1.76, "centre's_neighbours": [{"atoms": "Si8–O13", "group": "O(C), which leaves", "length_ang": 2.496, "bond_order": 0.15, "charge": -0.73, "hydrogen_bonds_accepted": 2}, {"atoms": "Si8–C7", "group": "CH₂(O)", "length_ang": 1.888, "bond_order": 0.76, "charge": -0.47, "angle_from_the_leaving_atom": 76}, {"atoms": "Si8–O9", "group": "O(C)", "length_ang": 1.673, "bond_order": 0.67, "charge": -0.77, "hydrogen_bonds_accepted": 0, "angle_from_the_leaving_atom": 173}, {"atoms": "Si8–O11", "group": "O(C)", "length_ang": 1.659, "bond_order": 0.69, "charge": -0.72, "hydrogen_bonds_accepted": 1, "angle_from_the_leaving_atom": 82}, {"atoms": "Si8–O15", "group": "OH", "length_ang": 1.651, "bond_order": 0.76, "charge": -0.9, "hydrogen_bonds_accepted": 0, "angle_from_the_leaving_atom": 77}], "other_changing_bonds": [{"atoms": "O13–H37", "length_ang": 2.083, "bond_order": 0}], "other_imaginary_modes_counted_as_real_per_cm": ["39i"]}, {"point": "the products' complex", "molecules": "SiC₇H₁₅O₅⁻ + CH₄O + 3 H₂O", "free_energy_at_25_C_kJ_per_mol": {"ωB97M-V": -19.5, "PBE0-D3(BJ)": -16.5, "r²SCAN-D4": -22.7, "LC-ωPBE-D3(BJ)": -12.4, "ωB97M-V in C-PCM": -16.7}, "energy_without_thermal_terms_by_ωB97M-V_kJ_per_mol": -96.8, "centre": "Si8", "centre's_charge": 1.75, "centre's_neighbours": [{"atoms": "Si8–O13", "group": "OH(C), which leaves", "length_ang": 3.719, "bond_order": 0, "charge": -0.65, "hydrogen_bonds_accepted": 1}, {"atoms": "Si8–C7", "group": "CH₂(O)", "length_ang": 1.9, "bond_order": 0.73, "charge": -0.49}, {"atoms": "Si8–O9", "group": "O(C)", "length_ang": 1.668, "bond_order": 0.66, "charge": -0.74, "hydrogen_bonds_accepted": 1}, {"atoms": "Si8–O11", "group": "O(C)", "length_ang": 1.659, "bond_order": 0.71, "charge": -0.76, "hydrogen_bonds_accepted": 0}, {"atoms": "Si8–O15", "group": "O", "length_ang": 1.588, "bond_order": 0.96, "charge": -1.03, "hydrogen_bonds_accepted": 3}]}], "barrier": {"at_25_C_kJ_per_mol": {"ωB97M-V": 58.7, "PBE0-D3(BJ)": 69.9, "r²SCAN-D4": 56.4, "LC-ωPBE-D3(BJ)": 70.5, "ωB97M-V in C-PCM": 60.8}, "range_over_the_methods_kJ_per_mol": 14.1, "that_range_as_percent_of_ωB97M-V's_barrier": 24, "by_ωB97M-V_it_runs": "from the separate reactants to saddle 1", "its_parts_by_ωB97M-V_kJ_per_mol": {"energy_in_a_vacuum": -51.9, "the_continuum": 28.7, "zero_point_energy": 15.3, "thermal_enthalpy": -6.7, "minus_T_times_entropy": 73.3}, "the_same_rise_by_the_structures'_B3LYP-D4_kJ_per_mol": 71.6}, "rates": [{"celsius": 25, "barrier_by_ωB97M-V_kJ_per_mol": 58.7, "log10_of_the_rate_per_second_with_1_mol_per_L_of_etchant": {"ωB97M-V": 2.5, "PBE0-D3(BJ)": 0.5, "r²SCAN-D4": 2.9, "LC-ωPBE-D3(BJ)": 0.4, "ωB97M-V in C-PCM": 2.1}, "log10_of_the_dilute_rate_constant_from_the_separate_reactants_by_ωB97M-V_L_per_mol_s": 2.5}, {"celsius": 80, "barrier_by_ωB97M-V_kJ_per_mol": 71.3, "log10_of_the_rate_per_second_with_1_mol_per_L_of_etchant": {"ωB97M-V": 2.3, "PBE0-D3(BJ)": 0.7, "r²SCAN-D4": 2.7, "LC-ωPBE-D3(BJ)": 0.6, "ωB97M-V in C-PCM": 2.0}}], "net_reaction": {"about": "That bond's reaction with the neutral reagent, between separate molecules in the continuum with no explicit water, each at 1 mol/L but for water, which is pure. Against eight measured equilibria, ωB97M-V's net reactions are 28 kJ/mol (109%) too favourable for the four in which HF replaces a borate's OH, and 6 (47%) off on average for the rest.", "smiles": "CCCC(=O)OC[Si](OC)(OC)OC + O >> CCCC(=O)OC[Si](O)(OC)OC + CO", "free_energy_at_25_C_kJ_per_mol": {"ωB97M-V": -14.1, "PBE0-D3(BJ)": -13.3, "r²SCAN-D4": -15.6, "LC-ωPBE-D3(BJ)": -13.0, "CCSD(T)": -12.3, "ωB97M-V in C-PCM": -15.6}, "energy_without_thermal_terms_by_ωB97M-V_kJ_per_mol": -5.3}, "starts_in_the_search": 8797, "series": ["CCCC(=O)OC[Si:1](OC)(OC)[O:2]C with each etchant"], "structures_ang": {"the separate cluster": ["C 0.478 -1.510 2.478", "C -0.834 -2.207 2.120", "C -0.748 -3.051 0.838", "C -0.370 -2.247 -0.380", "O 0.620 -2.438 -1.067", "O -1.254 -1.277 -0.634", "C -1.018 -0.358 -1.732", "Si -0.227 1.219 -1.094", "O -1.171 1.971 0.004", "C -1.232 1.786 1.420", "O 1.200 0.933 -0.346", "C 2.408 0.461 -0.946", "O -0.083 2.164 -2.416", "C 0.464 3.486 -2.463", "H 1.292 -2.241 2.613", "H 0.378 -0.937 3.413", "H 0.788 -0.805 1.690", "H -1.141 -2.877 2.940", "H -1.639 -1.462 2.012", "H -0.002 -3.851 0.947", "H -1.725 -3.520 0.636", "H -0.415 -0.844 -2.511", "H -2.010 -0.139 -2.153", "H -0.229 1.848 1.868", "H -1.675 0.809 1.666", "H -1.864 2.582 1.840", "H 2.982 -0.087 -0.186", "H 3.007 1.313 -1.307", "H 2.205 -0.216 -1.791", "H -0.146 4.181 -1.864", "H 0.464 3.818 -3.510", "H 1.498 3.495 -2.083"], "the reactants' complex": ["C -2.379 2.665 0.524", "C -2.655 2.178 -0.897", "C -3.255 0.762 -0.953", "C -2.333 -0.300 -0.414", "O -2.530 -0.977 0.581", "O -1.229 -0.438 -1.156", "C -0.263 -1.452 -0.793", "Si 0.608 -1.180 0.849", "O 2.163 -1.602 0.518", "C 3.218 -1.708 1.482", "O 0.057 -2.061 2.110", "C -0.039 -3.486 2.173", "O 0.474 0.387 1.288", "C 0.380 0.936 2.607", "O 1.233 2.465 -0.535", "O 1.961 1.239 -2.752", "O 3.276 -0.928 -2.044", "O -0.399 0.678 -3.733", "H -3.301 2.672 1.127", "H -1.650 2.018 1.035", "H -1.968 3.687 0.518", "H -1.730 2.205 -1.495", "H -3.366 2.857 -1.396", "H -4.188 0.714 -0.373", "H -3.485 0.499 -1.998", "H -0.753 -2.439 -0.800", "H 0.471 -1.435 -1.608", "H 3.455 -0.719 1.905", "H 2.934 -2.392 2.297", "H 4.106 -2.105 0.971", "H 0.944 -3.955 2.012", "H -0.407 -3.759 3.172", "H -0.746 -3.863 1.416", "H 0.417 2.029 2.519", "H -0.571 0.642 3.076", "H 1.218 0.594 3.234", "H 1.524 2.002 -1.385", "H 2.498 1.820 -3.310", "H -0.856 0.349 -2.941", "H 2.891 -1.165 -1.179", "H 2.783 -0.089 -2.324", "H 0.529 0.912 -3.391", "H 0.962 1.745 0.065"], "saddle 1": ["C 1.869 1.993 -3.096", "C 2.594 2.706 -1.954", "C 2.923 1.793 -0.772", "C 1.712 1.298 -0.024", "O 0.647 1.899 0.044", "O 1.926 0.144 0.595", "C 0.820 -0.480 1.299", "Si -0.485 -1.229 0.141", "O -0.559 -2.877 0.072", "C -0.393 -3.888 1.051", "O -1.911 -0.416 -0.112", "C -2.261 0.296 -1.299", "O 0.207 -0.958 -1.372", "C 1.314 -1.694 -1.860", "O -1.397 -1.506 2.203", "O -2.244 0.595 3.310", "O -4.161 -0.025 1.571", "O -1.222 2.691 2.077", "H 2.470 1.152 -3.481", "H 0.900 1.586 -2.768", "H 1.677 2.681 -3.934", "H 1.993 3.559 -1.598", "H 3.541 3.132 -2.324", "H 3.534 2.335 -0.028", "H 3.520 0.923 -1.088", "H 1.287 -1.272 1.897", "H 0.376 0.248 1.990", "H -0.046 -4.802 0.545", "H 0.352 -3.602 1.809", "H -1.344 -4.112 1.560", "H -3.241 0.765 -1.129", "H -1.525 1.082 -1.524", "H -2.334 -0.380 -2.164", "H 2.023 -1.965 -1.060", "H 0.984 -2.626 -2.352", "H 1.854 -1.080 -2.598", "H -2.188 -2.061 2.139", "H -1.723 -0.633 2.688", "H -2.234 0.547 4.276", "H -3.477 -0.279 0.919", "H -3.589 0.245 2.343", "H -1.590 1.898 2.579", "H -0.599 2.316 1.428"], "intermediate 1": ["C 1.025 -0.345 4.559", "C 1.224 0.921 3.726", "C -0.027 1.331 2.938", "C -0.505 0.317 1.926", "O -1.678 -0.003 1.775", "O 0.479 -0.179 1.193", "C 0.160 -1.073 0.093", "Si -0.570 -0.332 -1.516", "O -2.214 -0.013 -1.658", "C -2.981 1.065 -1.160", "O -0.866 -2.030 -2.068", "C -1.946 -2.827 -1.641", "O -0.112 1.307 -1.032", "C -0.229 2.415 -1.905", "O 0.418 -0.173 -2.902", "O 2.301 1.804 -0.001", "O 1.322 -3.527 -2.419", "O 3.077 0.328 -2.287", "H 1.934 -0.592 5.130", "H 0.786 -1.213 3.922", "H 0.198 -0.220 5.278", "H 2.070 0.788 3.031", "H 1.497 1.762 4.383", "H -0.867 1.538 3.616", "H 0.174 2.257 2.372", "H -0.490 -1.871 0.477", "H 1.125 -1.533 -0.161", "H -3.934 0.675 -0.767", "H -2.467 1.605 -0.351", "H -3.208 1.786 -1.964", "H -2.158 -2.708 -0.563", "H -2.874 -2.584 -2.190", "H -1.711 -3.890 -1.821", "H -0.504 3.314 -1.328", "H -0.999 2.259 -2.679", "H 0.726 2.615 -2.422", "H 0.352 -0.948 -3.477", "H 2.406 1.286 0.810", "H 1.375 1.582 -0.302", "H 2.065 -2.915 -2.318", "H 0.514 -2.959 -2.275", "H 2.961 0.843 -1.460", "H 2.149 0.138 -2.559"], "saddle 2": ["C -0.448 -3.091 3.503", "C 0.851 -2.448 3.990", "C 1.736 -1.927 2.856", "C 1.150 -0.753 2.112", "O 0.412 0.088 2.605", "O 1.554 -0.698 0.845", "C 1.058 0.388 0.016", "Si -0.743 0.158 -0.501", "O -1.181 -1.341 0.099", "C -0.670 -2.572 -0.398", "O -0.837 -0.034 -2.146", "C -2.015 -0.423 -2.851", "O -0.212 2.510 -1.146", "C -1.055 3.060 -2.123", "O -1.940 1.022 0.237", "O 2.136 2.751 -2.131", "O 1.365 0.587 -3.729", "O 0.006 3.917 1.019", "H -1.047 -3.465 4.349", "H -0.239 -3.943 2.835", "H -1.070 -2.374 2.944", "H 1.437 -3.183 4.566", "H 0.627 -1.621 4.686", "H 2.703 -1.572 3.258", "H 1.973 -2.722 2.133", "H 1.710 0.383 -0.865", "H 1.199 1.339 0.543", "H 0.319 -2.453 -0.869", "H -0.568 -3.280 0.438", "H -1.357 -3.002 -1.146", "H -2.715 0.423 -2.934", "H -1.720 -0.743 -3.860", "H -2.525 -1.260 -2.347", "H -0.843 2.653 -3.133", "H -0.946 4.162 -2.191", "H -2.126 2.857 -1.919", "H -1.779 1.972 0.116", "H 2.143 3.606 -2.585", "H 1.200 2.679 -1.697", "H 0.575 0.344 -3.197", "H 1.724 1.368 -3.249", "H -0.082 3.367 0.165", "H 0.239 3.269 1.699"], "the products' complex": ["C -0.565 -2.575 2.957", "C 0.891 -2.671 3.412", "C 1.894 -2.639 2.256", "C 1.948 -1.317 1.530", "O 1.741 -0.232 2.055", "O 2.287 -1.450 0.252", "C 2.371 -0.261 -0.581", "Si 0.667 0.374 -1.132", "O -0.502 -0.543 -0.375", "C -0.859 -1.887 -0.699", "O 0.620 0.000 -2.747", "C -0.461 0.319 -3.622", "O -1.946 2.884 -0.297", "C -2.744 2.667 -1.453", "O 0.432 1.911 -0.809", "O 1.473 2.618 1.569", "O 0.700 3.792 -2.678", "O -2.153 0.734 1.454", "H -1.252 -2.620 3.816", "H -0.822 -3.402 2.274", "H -0.760 -1.631 2.423", "H 1.047 -3.611 3.965", "H 1.123 -1.856 4.118", "H 2.918 -2.813 2.633", "H 1.691 -3.436 1.525", "H 2.967 -0.577 -1.447", "H 2.933 0.518 -0.045", "H -0.042 -2.583 -0.453", "H -1.744 -2.159 -0.106", "H -1.102 -1.984 -1.769", "H -0.610 1.409 -3.688", "H -0.223 -0.068 -4.623", "H -1.401 -0.144 -3.278", "H -3.764 3.027 -1.248", "H -2.797 1.595 -1.714", "H -2.348 3.217 -2.325", "H -1.026 2.530 -0.488", "H 1.672 1.718 1.884", "H 1.082 2.438 0.672", "H 0.609 3.074 -1.989", "H -0.184 3.863 -3.066", "H -1.551 0.198 0.892", "H -2.210 1.573 0.943"]}, "run_times": ["search by a learned potential (OrbMol-v2) plus a model of solvation (43 atoms): 1,561 s on 32 vCPUs (AMD EPYC).", "convergence of saddles, with the descents to their ends, by B3LYP-D4 in C-PCM water, in PySCF, 2 runs (43 atoms): 1,543 to 1,741 s each on 16 vCPUs (AMD EPYC, Intel Xeon).", "relaxation of the lowest candidates by B3LYP-D4 in C-PCM water, in PySCF, 3 runs (43 atoms): 968 to 1,198 s each on 16 vCPUs (AMD EPYC).", "vibrations by B3LYP-D4 in C-PCM water, in PySCF, 11 runs (32 to 43 atoms): 780 to 1,398 s each on 32 vCPUs (AMD EPYC, Intel Xeon).", "search by a learned potential (OrbMol-v2) plus a model of solvation, 3 runs (11 to 32 atoms): 298 to 805 s each on 16 vCPUs (AMD EPYC).", "relaxation of the lowest candidates by B3LYP-D4 in C-PCM water, in PySCF, 2 runs (29 to 32 atoms): 463 to 568 s each on 8 vCPUs (AMD EPYC, Intel Xeon).", "relaxation of the lowest candidates by B3LYP-D4 in C-PCM water, in PySCF, 3 runs (3 to 11 atoms): 15 to 108 s each on 4 vCPUs (AMD EPYC).", "vibrations by B3LYP-D4 in C-PCM water, in PySCF, 3 runs (3 to 11 atoms): 7 to 101 s each on 4 vCPUs (AMD EPYC).", "search by a learned potential (OrbMol-v2) plus a model of solvation, 2 runs (3 to 6 atoms): 10 to 13 s each on 4 vCPUs (AMD EPYC).", "vibrations by B3LYP-D4 in C-PCM water, in PySCF (29 atoms): 1,097 s on 16 vCPUs (AMD EPYC).", "def2-TZVPD single points in PySCF, in four functionals in SMD water, and in ωB97M-V also in C-PCM and a vacuum, 5 runs (43 atoms): 927 to 1,158 s each on 16 vCPUs (AMD EPYC).", "def2-TZVPD single points in PySCF, in four functionals in SMD water, and in ωB97M-V also in C-PCM and a vacuum, 2 runs (29 to 32 atoms): 589 to 842 s each on 8 vCPUs (AMD EPYC, Intel Xeon).", "def2-TZVPD single points in PySCF, in four functionals in SMD water, and in ωB97M-V also in C-PCM and a vacuum, 3 runs (3 to 11 atoms): 18 to 74 s each on 4 vCPUs (AMD EPYC)."]}